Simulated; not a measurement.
{"formula": "Sr4YTi5O15", "space_group": "C2/m", "property": "band gap", "method": {"name": "HSE06, without phonons or spin–orbit coupling", "program": "dft", "known_error": "In our tests HSE06 left no gap in two magnets that are measured to have one of about 1 eV or more."}, "notes": ["The calculation keeps the crystal's symmetry, so it could miss a gap that needs orbitals or charges to order, or atoms to pair.", "The remaining notes are on the crystal's structure and ground state.", "r²SCAN+U can choose the wrong magnetic order, or give one to a crystal that really has none."], "caution": "The crystal's structure or ground state is in some doubt; see the notes after the results.", "structure": {"cell": {"a": 16.529, "b": 5.524, "c": 6.758, "beta": 105.64}, "sites": [["Sr", "4i", 0.1986, 0, 0.8002], ["Sr", "4i", 0.3998, 0, 0.6012], ["Y", "2a", 0, 0, 0], ["Ti", "2c", 0, 0, 0.5], ["Ti", "4i", 0.1997, 0, 0.3025], ["Ti", "4i", 0.4006, 0, 0.0978], ["O", "2b", 0, 0.5, 0], ["O", "4f", 0.25, 0.25, 0.5], ["O", "4i", 0.1002, 0, 0.4051], ["O", "4i", 0.2985, 0, 0.1909], ["O", "8j", 0.0467, 0.2447, 0.7093], ["O", "8j", 0.1423, 0.2426, 0.1005]], "relaxed_in": "r²SCAN+U (U = 1.4 eV on Ti)", "starting_structure": "a guess, made by putting other elements into another crystal's structure, and relaxing or resizing it with learned potentials"}, "values": {"band_gap_eV": 0.0, "sizes_of_the_largest_moments_within_atomic_spheres_μB": {"Ti": 0.13}}, "ground_state": {"method": "r²SCAN+U", "program": "dft", "energy_above_hull_meV_per_atom": 39, "band_gap_eV": 0.0, "magnetic_order": "ferromagnetic", "kind_of_order_is_decided_in_this_method": false}, "notes_on_the_results": {"notes": ["It isn't counted as a half-metal in HSE06: the minority spin has a gap of 3.75 eV, but the Fermi level lies at or beyond its upper edge.", "The remaining notes are on the crystal's structure and ground state.", "The magnetic order is undecided, since the lowest states are too close to rank with confidence.", "The ground state's Fermi level lies about 0.5 eV above a gap of about 2.5 eV, with 1 electron between them for every 25 atoms. A functional without exact exchange, or a high symmetry, can spread out a carrier that the real crystal traps.", "The crystal comes out as a metal with its U, which suits insulators: a U favours moments, and an order of charges or orbitals that would open a gap can be missed."]}, "run_times": {"this_property": ["HSE06 single point with band energies (25 atoms, 60 k-points, bands at 11 k-points, spin-polarised): 89 s on 16 vCPUs (AMD EPYC).", "PBEsol+U single point (25 atoms, 9 k-points, spin-polarised): 10 s on 4 vCPUs (AMD EPYC).", "HSE06 single point (25 atoms, 60 k-points, spin-polarised): 74 s on 16 vCPUs (AMD EPYC).", "Together these used 44 vCPU-minutes."]}}